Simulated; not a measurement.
{"formula": "CsInBr3", "space_group": "P-1", "property": "band gap", "method": {"name": "HSE06, without phonons or spin–orbit coupling, but for the values that name the coupling", "program": "dft", "known_error": "In our tests on 31 oxides and halides of Zn, Cd, Ga, In, Ge, Sn or Sb, HSE06's gap was nearly always narrower than the measured one, by 0.55 eV on average."}, "notes": ["Coordinates of k are in the reciprocal axes of the conventional cell."], "values": {"band_gap_eV": 3.67, "gap_type": "indirect", "valence_top_at": "zone-boundary point k = (0.5, −0.5, 0)", "conduction_bottom_at": "zone-boundary point k = (0, 0, 0.5)", "least_direct_gap_eV": 3.76, "least_direct_gap_at": "zone-boundary point k = (0, 0, 0.5)", "band_gap_with_spin_orbit_eV": 3.64}, "structure": {"cell": {"a": 6.074, "b": 7.888, "c": 9.103, "alpha": 103.92, "beta": 95.96, "gamma": 100.98}, "sites": [["Cs", "2i", 0.1865, 0.1774, 0.3235], ["In", "2i", 0.3316, 0.3965, 0.8804], ["Br", "2i", 0.0401, 0.7487, 0.0412], ["Br", "2i", 0.2477, 0.5509, 0.6661], ["Br", "2i", 0.384, 0.1023, 0.6961]], "relaxed_in": "r²SCAN+rVV10", "starting_structure": "a calculated one from the Alexandria database"}, "ground_state": {"method": "r²SCAN+rVV10", "program": "dft", "energy_above_hull_meV_per_atom": 32, "band_gap_eV": 3.14, "magnetic_order": "none"}, "notes_on_the_results": {"notes": ["The gap with spin–orbit coupling is HSE06's, less the 0.03 eV that the coupling takes from the gap in r²SCAN on this structure.", "The remaining notes are on the crystal's structure and ground state.", "Another structure of this formula, one built by analogy with a form of KInBr₃, in space group P-3, lies 23 meV per atom below the crystal."]}, "run_times": {"this_property": ["HSE06 single point with band energies (10 atoms, 18 k-points, bands at 6 k-points): 15 s on 16 vCPUs (Intel Xeon).", "r²SCAN single point (10 atoms, 30 k-points): 15 s on 4 vCPUs (Intel Xeon).", "r²SCAN single point (10 atoms, 112 k-points): 17 s on 16 vCPUs (Intel Xeon).", "r²SCAN single point with band energies (10 atoms, 30 k-points, bands at 117 k-points): 9 s on 16 vCPUs (Intel Xeon).", "r²SCAN single point with band energies (10 atoms, 30 k-points, bands at 29 k-points): 25 s on 4 vCPUs (Intel Xeon).", "r²SCAN+SOC single point with band energies (10 atoms, 30 k-points, with a search for the band edges over many further k-points): 13 s on 16 vCPUs (Intel Xeon).", "Together these used 17 vCPU-minutes.", "Of these, the runs added for a study of the band edges with spin–orbit coupling (methods run: r²SCAN, r²SCAN+SOC) used 13 vCPU-minutes.", "A calculation may also rest on runs that weren't added for it."]}}